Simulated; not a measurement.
{"series": "The ions of MoOₙCl(OEt), in the gas", "what_changes": "the number of O ligands, n", "about": "These values are gathered from the members' own records, and the series may have further members that aren't given here. A pair of members is compared in the methods that have both. The methods disagree on it if two put it in opposite orders, each by more than any stated margin, and it's otherwise too close to tell if one is within that margin. Signs are counted likewise. A percentage is null where the mean size is within the margin. Agreement between methods doesn't show that they're right.", "quantities": [{"quantity": "the vertical ionisation energy, in eV", "methods_and_checks": ["Single points in PySCF, in a triple-zeta basis with diffuse functions (quadruple zeta for CCSD(T)), on ωB97X-D3(BJ) structures, with a shared spin–orbit shift and, unless the value is vertical, zero-point energy. A member may never have been made. The check that follows covers only the members that are marked as within it. On 24 measured vertical ionisation energies of transition metals' compounds (d⁰ and d¹⁰ halides and oxides, metallocenes and two carbonyls), ωB97M-V is off by a mean of 0.22 eV (2.3%), which passes the limit of 5% that was set beforehand, as do its trends."], "members": [{"member": "MoCl(OEt)", "ωB97M-V": 7.78, "PBE0-D3(BJ)": 7.76, "r²SCAN-D4": 7.66, "B2GP-PLYP-D3(BJ)": 7.69, "CCSD(T)": 7.77}, {"member": "MoOCl(OEt)", "ωB97M-V": 8.61, "PBE0-D3(BJ)": 8.46, "r²SCAN-D4": 8.15, "B2GP-PLYP-D3(BJ)": 8.21, "CCSD(T)": 8.33}, {"member": "MoO2Cl(OEt)", "note": "In the reference determinant of B2GP-PLYP-D3(BJ), MoO2Cl(OEt)⁺ at the neutral's structure is a mixture of spins (⟨S²⟩ is 0.95, against 0.75 for a pure doublet), which makes B2GP-PLYP-D3(BJ) less sure.", "ωB97M-V": 11.29, "PBE0-D3(BJ)": 11.0, "r²SCAN-D4": 10.73, "B2GP-PLYP-D3(BJ)": 11.54, "CCSD(T)": 11.31}], "agreement": {"margin": 0.05, "all methods": {"on_each_member's_sign": {"agree": 3, "disagree": 0}, "on_each_pair's_order": {"agree": 3, "disagree": 0}}, "PBE0-D3(BJ) against ωB97M-V": {"on_each_member's_sign": {"agree": 3, "disagree": 0}, "on_each_pair's_order": {"agree": 3, "disagree": 0}, "mean_difference": -0.153, "mean_absolute_difference_as_percent_of_the_mean_size": 1.7, "mean_absolute_difference_in_changes_between_members_as_percent_of_their_mean_size": 7.7}, "r²SCAN-D4 against ωB97M-V": {"on_each_member's_sign": {"agree": 3, "disagree": 0}, "on_each_pair's_order": {"agree": 3, "disagree": 0}, "mean_difference": -0.38, "mean_absolute_difference_as_percent_of_the_mean_size": 4.1, "mean_absolute_difference_in_changes_between_members_as_percent_of_their_mean_size": 12.5}, "B2GP-PLYP-D3(BJ) against ωB97M-V": {"on_each_member's_sign": {"agree": 3, "disagree": 0}, "on_each_pair's_order": {"agree": 3, "disagree": 0}, "mean_difference": -0.08, "mean_absolute_difference_as_percent_of_the_mean_size": 2.7, "mean_absolute_difference_in_changes_between_members_as_percent_of_their_mean_size": 18.5}, "CCSD(T) against ωB97M-V": {"on_each_member's_sign": {"agree": 3, "disagree": 0}, "on_each_pair's_order": {"agree": 3, "disagree": 0}, "mean_difference": -0.09, "mean_absolute_difference_as_percent_of_the_mean_size": 1.1, "mean_absolute_difference_in_changes_between_members_as_percent_of_their_mean_size": 8.5}}}, {"quantity": "the adiabatic ionisation energy, in eV", "methods_and_checks": ["Single points in PySCF, in a triple-zeta basis with diffuse functions (quadruple zeta for CCSD(T)), on ωB97X-D3(BJ) structures, with a shared spin–orbit shift and, unless the value is vertical, zero-point energy. A member may never have been made. Each ion has the lowest form that any start reached. Other isomers weren't searched for, and may lie lower. The check that follows covers only the members that are marked as within it. On 23 measured adiabatic ionisation energies of transition metals' compounds (small oxides, carbonyls, Cp compounds and three monofluorides), ωB97M-V is off by a mean of 0.22 eV (2.9%), which passes the limit of 5% that was set beforehand, as do its trends."], "members": [{"member": "MoCl(OEt)", "ωB97M-V": 7.34, "PBE0-D3(BJ)": 7.3, "r²SCAN-D4": 7.19, "B2GP-PLYP-D3(BJ)": 7.17, "CCSD(T)": 7.25}, {"member": "MoOCl(OEt)", "ωB97M-V": 8.18, "PBE0-D3(BJ)": 8.06, "r²SCAN-D4": 7.82, "B2GP-PLYP-D3(BJ)": 7.83, "CCSD(T)": 8.01}, {"member": "MoO2Cl(OEt)", "note": "In ωB97M-V the form found of MoO2Cl(OEt)⁺ lies 0.09 eV above MoO2Cl and OEt⁺ (rearranged), so it's at best metastable, and a loose complex of those would be lower.", "ωB97M-V": 10.43, "PBE0-D3(BJ)": 10.28, "r²SCAN-D4": 10.18, "B2GP-PLYP-D3(BJ)": 10.48, "CCSD(T)": 10.59}], "agreement": {"margin": 0.05, "all methods": {"on_each_member's_sign": {"agree": 3, "disagree": 0}, "on_each_pair's_order": {"agree": 3, "disagree": 0}}, "PBE0-D3(BJ) against ωB97M-V": {"on_each_member's_sign": {"agree": 3, "disagree": 0}, "on_each_pair's_order": {"agree": 3, "disagree": 0}, "mean_difference": -0.103, "mean_absolute_difference_as_percent_of_the_mean_size": 1.2, "mean_absolute_difference_in_changes_between_members_as_percent_of_their_mean_size": 3.6}, "r²SCAN-D4 against ωB97M-V": {"on_each_member's_sign": {"agree": 3, "disagree": 0}, "on_each_pair's_order": {"agree": 3, "disagree": 0}, "mean_difference": -0.253, "mean_absolute_difference_as_percent_of_the_mean_size": 2.9, "mean_absolute_difference_in_changes_between_members_as_percent_of_their_mean_size": 6.8}, "B2GP-PLYP-D3(BJ) against ωB97M-V": {"on_each_member's_sign": {"agree": 3, "disagree": 0}, "on_each_pair's_order": {"agree": 3, "disagree": 0}, "mean_difference": -0.157, "mean_absolute_difference_as_percent_of_the_mean_size": 2.2, "mean_absolute_difference_in_changes_between_members_as_percent_of_their_mean_size": 12.9}, "CCSD(T) against ωB97M-V": {"on_each_member's_sign": {"agree": 3, "disagree": 0}, "on_each_pair's_order": {"agree": 3, "disagree": 0}, "mean_difference": -0.0333, "mean_absolute_difference_as_percent_of_the_mean_size": 1.6, "mean_absolute_difference_in_changes_between_members_as_percent_of_their_mean_size": 10.7}}}, {"quantity": "the adiabatic electron affinity, in eV", "methods_and_checks": ["Single points in PySCF, in a triple-zeta basis with diffuse functions (quadruple zeta for CCSD(T)), on ωB97X-D3(BJ) structures, with a shared spin–orbit shift and, unless the value is vertical, zero-point energy. A member may never have been made. Each ion has the lowest form that any start reached. Other isomers weren't searched for, and may lie lower. The check that follows covers only the members that are marked as within it. On 36 measured adiabatic electron affinities of transition metals' compounds (mostly oxides and carbonyls, with only two halides), ωB97M-V is off by a mean of 0.20 eV (9.8%), which passes the limit of 12% that was set beforehand, as do its trends."], "members": [{"member": "MoCl(OEt)", "ωB97M-V": 1.41, "PBE0-D3(BJ)": 1.45, "r²SCAN-D4": 1.41, "B2GP-PLYP-D3(BJ)": 1.4, "CCSD(T)": 1.5}, {"member": "MoOCl(OEt)", "ωB97M-V": 1.59, "PBE0-D3(BJ)": 1.38, "r²SCAN-D4": 1.35, "B2GP-PLYP-D3(BJ)": 1.47, "CCSD(T)": 1.57}, {"member": "MoO2Cl(OEt)", "ωB97M-V": 2.08, "PBE0-D3(BJ)": 1.9, "r²SCAN-D4": 1.73, "B2GP-PLYP-D3(BJ)": 1.67, "CCSD(T)": 1.88}], "agreement": {"margin": 0.05, "all methods": {"on_each_member's_sign": {"agree": 3, "disagree": 0}, "on_each_pair's_order": {"agree": 2, "disagree": 1}}, "PBE0-D3(BJ) against ωB97M-V": {"on_each_member's_sign": {"agree": 3, "disagree": 0}, "on_each_pair's_order": {"agree": 2, "disagree": 1}, "mean_difference": -0.117, "mean_absolute_difference_as_percent_of_the_mean_size": 8.5, "mean_absolute_difference_in_changes_between_members_as_percent_of_their_mean_size": 37.3}, "r²SCAN-D4 against ωB97M-V": {"on_each_member's_sign": {"agree": 3, "disagree": 0}, "on_each_pair's_order": {"agree": 2, "disagree": 1}, "mean_difference": -0.197, "mean_absolute_difference_as_percent_of_the_mean_size": 11.6, "mean_absolute_difference_in_changes_between_members_as_percent_of_their_mean_size": 52.2}, "B2GP-PLYP-D3(BJ) against ωB97M-V": {"on_each_member's_sign": {"agree": 3, "disagree": 0}, "on_each_pair's_order": {"agree": 3, "disagree": 0}, "mean_difference": -0.18, "mean_absolute_difference_as_percent_of_the_mean_size": 10.6, "mean_absolute_difference_in_changes_between_members_as_percent_of_their_mean_size": 59.7}, "CCSD(T) against ωB97M-V": {"on_each_member's_sign": {"agree": 3, "disagree": 0}, "on_each_pair's_order": {"agree": 3, "disagree": 0}, "mean_difference": -0.0433, "mean_absolute_difference_as_percent_of_the_mean_size": 6.1, "mean_absolute_difference_in_changes_between_members_as_percent_of_their_mean_size": 43.3}}}, {"quantity": "the peak of the total cross section for ionisation by electrons, in Å²", "methods_and_checks": ["The binary-encounter-Bethe (BEB) model, on PySCF's Hartree–Fock orbitals with its threshold moved to DFT's ionisation energy, or on G₀W₀'s levels from ωB97X-D3(BJ). Both have core potentials beyond Ne. On 1 measured peak cross section of a transition metal's compound, BEB on Hartree–Fock's levels is off by 0.30 Å² (2.0%), but that is too few to judge."], "members": [{"member": "MoCl(OEt)", "BEB on Hartree–Fock's levels": 14.7, "BEB on G₀W₀'s levels": 17.1}, {"member": "MoOCl(OEt)", "BEB on Hartree–Fock's levels": 14.7, "BEB on G₀W₀'s levels": 17.2}, {"member": "MoO2Cl(OEt)", "BEB on Hartree–Fock's levels": 14.9, "BEB on G₀W₀'s levels": 17.6}], "agreement": {"BEB on G₀W₀'s levels against BEB on Hartree–Fock's levels": {"on_each_member's_sign": {"agree": 3, "disagree": 0}, "on_each_pair's_order": {"agree": 2, "disagree": 0, "too_close_to_tell": 1}, "mean_difference": 2.53, "mean_absolute_difference_as_percent_of_the_mean_size": 17.2, "mean_absolute_difference_in_changes_between_members_as_percent_of_their_mean_size": 150.0}}}, {"quantity": "the mean static electronic polarisability, in Å³", "methods_and_checks": ["ωB97M-V without its VV10 term, in PySCF, with all electrons in x2c-TZVPPall and diffuse functions. The polarisability is the electronic part alone, from the dipole in small static fields. The check that follows covers only the members that are marked as within it. On 16 measured polarisabilities (of hydrides, halides, three metallocenes and OsO4), ωB97M-V is off by a mean of 0.31 Å³ (3.6%), which passes the limit of 6% that was set beforehand, as do its trends."], "members": [{"member": "MoCl(OEt)", "ωB97M-V": 13.5}, {"member": "MoOCl(OEt)", "ωB97M-V": 12.9}, {"member": "MoO2Cl(OEt)", "ωB97M-V": 12.9}]}]}